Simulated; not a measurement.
{"formula": "ZnGeO3", "space_group": "Pmma", "property": "Bader charges", "method": {"name": "r²SCAN, with Bader's analysis of the density", "program": "our DFT code", "known_error": "In our tests on over 100 crystals, our DFT code's and VASP's mean charges of an element differed by 0.01 e in the median, and by about 0.3 e at most, in perchlorates, where our DFT code's match a calculation with all the electrons."}, "notes": ["A Bader charge is not an oxidation state: in a salt it's usually smaller, and in an alloy it also counts how the atoms share the space.", "Our own script averages the atoms' charges, and gives any maximum of the density on a bond between two like atoms of a non-metal or metalloid to those atoms.", "The remaining notes are on the crystal's structure and ground state.", "The gap of an oxide of Zn, Cd, In or tetravalent Sn in r²SCAN is often half the real one."], "values": {"mean_charges_e": {"Zn": 1.4, "Ge": 2.46, "O": -1.28}, "mean_basin_volumes_Å3": {"Zn": 9.8, "Ge": 7.7, "O": 13.9}}, "structure": {"cell": {"a": 8.324, "b": 2.991, "c": 4.756}, "sites": [["Zn", "2a", 0, 0, 0], ["Ge", "2f", 0.25, 0.5, 0.4477], ["O", "2e", 0.25, 0, 0.6615], ["O", "4j", 0.0823, 0.5, 0.2317]], "relaxed_in": "r²SCAN", "starting_structure": "a calculated one from the Open Quantum Materials Database"}, "ground_state": {"method": "r²SCAN", "program": "our DFT code", "energy_above_hull_meV_per_atom": 88, "magnetic_order": "none"}, "notes_on_the_results": {"notes": ["The remaining notes are on the crystal's structure and ground state.", "Another structure of this formula, one from the Materials Project in space group R-3, lies 72 meV per atom below the crystal."]}, "run_times": {"this_property": ["Our DFT code, r²SCAN single point with Bader charges (10 atoms, 324 k-points): 14 s on 4 vCPUs (AMD EPYC)."]}}